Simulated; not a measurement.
{"formula": "Mn3O4", "space_group": "I4_1/amd", "property": "the band gap in LAK, TASK, mTASK or HLE17, semilocal stand-ins for a hybrid", "method": {"name": "a meta-GGA made for gaps, starting from the crystal as relaxed in r²SCAN+U (U = 1.7 eV on Mn)", "program": "VASP 6.6.1", "settings": {"functional": "TASK"}, "run_in": "TASK", "in_general": "Each meta-GGA is self-consistent on the ground state's structure and magnetic order, without spin–orbit coupling. In our tests against measured gaps, mean errors for s–p semiconductors and wide-gap insulators were: TASK +0.1 and −0.5 eV, mTASK +0.4 and +0.5, LAK −0.2 and −2.4, HLE17 −0.3 and −1.7, and r²SCAN −0.6 and −2.5. All were low for oxides with empty d shells, and TASK averaged −0.7 in oxides and fluorides. VASP gives the levels, and our own scripts find the band edges. Any check in GPAW calls Libxc through a wrapper of our own for LAK and HLE17, and makes some of its PAW files afresh."}, "structure": {"origin_choice": 2, "cell": {"a": 5.78, "c": 9.48}, "sites": [["Mn", "4a", 0, 0.75, 0.125], ["Mn", "8d", 0, 0, 0.5], ["O", "16h", 0, 0.0277, 0.258]], "relaxed_in": "r²SCAN+U (U = 1.7 eV on Mn)", "starting_structure": "a measured one from the Crystallography Open Database"}, "values": {"band_gap_in_TASK_in_eV": 1.06, "excess_of_the_least_direct_gap_over_the_band_gap_in_TASK_in_eV": 0.03}, "notes_on_the_results": {"notes": ["Band gap in TASK, by VASP, on the structure and in the magnetic order that r²SCAN+U gave: 1.06 eV, indirect, from a point near k = (0.35, 0.35, 0.53) to a point near k = (0.53, 0.47, 0.4). At their nearest, the two edges' k-points lie 0.20 Å⁻¹ apart. The least direct gap is 1.09 eV, at a point near k = (0.5, 0.5, 0.38). It has no U, but was started by a run in r²SCAN with one, in the ground state's filling of the d orbitals, and kept that filling. Here k is in the reciprocal axes of the conventional cell.", "Band gap in r²SCAN+U itself, by our DFT code in the ground state: 1.44 eV, indirect, from a point near k = (0.38, 0.34, 0.49) to a point near k = (0.5, 0.5, 0.36).", "Moments within atomic spheres in TASK: Mn 3.44 to 4.07 μB (r²SCAN+U has 3.35 to 4.03)."]}, "run_times": {"this_calculation": ["VASP, TASK ground state and band-edge search, including its r²SCAN+U start (14 atoms, 4×4×4 k-mesh, spin-polarised): 36 min on 16 vCPUs (AMD EPYC)."]}}